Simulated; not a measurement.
{"formula": "Cs2In7Bi", "space_group": "P-4m2", "property": "Bader charges", "method": {"name": "r²SCAN, with Bader's analysis of the density", "program": "our DFT code", "known_error": "In our tests on over 100 crystals, our DFT code's and VASP's mean charges of an element differed by 0.01 e in the median, and by about 0.3 e at most, in perchlorates, where our DFT code's match a calculation with all the electrons."}, "notes": ["Sites are numbered by element in the order of the structure's list, and are given only where an element's atoms differ by 0.05 e or more.", "A Bader charge is not an oxidation state: in a salt it's usually smaller, and in an alloy it also counts how the atoms share the space.", "Our own script averages the atoms' charges, and gives any maximum of the density on a bond between two like atoms of a non-metal or metalloid to those atoms.", "Electrons between the atoms, as in an electride, count as an atom's unless the density has a maximum there.", "The values leave out spin–orbit coupling."], "structure": {"cell": {"a": 5.225, "c": 12.381}, "sites": [["Cs", "2g", 0, 0.5, 0.2487], ["In", "1a", 0, 0, 0], ["In", "1b", 0.5, 0.5, 0], ["In", "1c", 0.5, 0.5, 0.5], ["In", "2g", 0, 0.5, 0.6356], ["In", "2g", 0, 0.5, 0.8748], ["Bi", "1d", 0, 0, 0.5]], "relaxed_in": "r²SCAN", "starting_structure": "a calculated one from the Alexandria database"}, "values": {"mean_charges_e": {"Cs": 0.67, "In": -0.13, "Bi": -0.43}, "charges_of_unlike_sites_e": {"In1": -0.1, "In2": -0.09, "In3": -0.12, "In4": -0.07, "In5": -0.22}, "mean_basin_volumes_Å3": {"Cs": 36.8, "In": 32.3, "Bi": 38.6}}, "ground_state": {"method": "r²SCAN", "program": "our DFT code", "energy_above_hull_meV_per_atom": 22, "magnetic_order": "none"}, "run_times": {"this_property": ["Our DFT code, r²SCAN single point with Bader charges (10 atoms, 256 k-points): 53 s on 4 vCPUs (Intel Xeon)."]}}